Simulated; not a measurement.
{"formula": "LaRhGe2", "space_group": "Cmcm", "property": "phonon spectrum", "method": {"name": "harmonic phonons by finite displacements in r²SCAN", "program": "The DFT code for the forces and phonopy 4.13 for the interpolation, with our own scripts for the force constants and sums", "known_error": "In our tests on crystals that r²SCAN makes metals without moments, the entropy at 298 K was typically 2% from the measured one and at worst 13% too low (13 crystals), the highest optical frequency at Γ, without any longitudinal shift, typically 4% and at worst 14% (14), and the zone's boundary wasn't tested."}, "notes": ["The force constants are from frozen waves at 13 distinct wavevectors, on a superlattice that is at least 12 Å across.", "The electrons are smeared by 0.15 eV, which weakens any anomaly that comes from the Fermi surface.", "The sums over the modes are given whether or not the crystal survives to each temperature, and leave out anharmonicity, thermal expansion and the electrons' part.", "The k-points can move a metal's low modes far: in our tests a denser mesh raised one by half in one metal, and made a large imaginary one real in another.", "An instability that the Fermi surface causes between the calculated wavevectors could be missed, as could a weak one to a uniform strain.", "The Debye temperature is that of a Debye spectrum with the same mean frequency, and can lie far from the usual one, which rests on the sound waves.", "The dispersion's lines are in the reciprocal axes of the conventional cell, and run from Γ up to the wave that doubles the primitive cell. A point with * is interpolated, which is least sure for the lowest branches, and can make a real mode imaginary.", "Wavevectors q are in the reciprocal axes of the conventional cell. After ≡ comes the shortest equivalent one."], "caution": "The crystal's structure or ground state is in some doubt; see the notes after the results.", "values": {"has_imaginary_modes": false, "highest_frequency_cm-1": 253, "optical_frequencies_at_gamma_cm-1": [56, 79, 83, 85, 85, 89, 105, 113, 118, 124, 133, 156, 167, 176, 179, 201, 213, 233, 241, 244, 253], "frequencies_at_zone_boundary_cm-1": {"q = (1, 0, 0) ≡ (0, 1, 0)": [38, 40, 54, 54, 66, 79, 81, 84, 94, 102, 118, 118, 118, 125, 132, 165, 175, 200, 201, 215, 233, 239, 244, 249], "q = (1, 0, 1/2) ≡ (0, 1, 1/2)": [59, 59, 84, 84, 90, 90, 94, 94, 100, 100, 110, 110, 150, 150, 152, 152, 198, 198, 203, 203, 220, 220, 243, 243], "q = (0, 0, 1/2)": [60, 60, 86, 86, 88, 88, 94, 94, 99, 99, 110, 110, 141, 141, 156, 156, 198, 198, 205, 205, 220, 220, 243, 243], "q = (1/2, 1/2, 0)": [62, 64, 76, 81, 93, 94, 100, 100, 101, 102, 103, 111, 116, 147, 149, 176, 188, 190, 197, 204, 233, 233, 237, 248], "q = (1/2, 1/2, 1/2)": [76, 76, 83, 83, 90, 90, 96, 96, 108, 108, 113, 113, 150, 150, 158, 158, 165, 165, 205, 205, 205, 205, 245, 245]}, "dispersion_cm-1": {"(ζ, 0, 0)": {"ζ = 0": [0, 0, 0, 56, 79, 83, 85, 85, 89, 105, 113, 118, 124, 133, 156, 167, 176, 179, 201, 213, 233, 241, 244, 253], "ζ = 1/4*": [42, 42, 70, 74, 75, 88, 91, 93, 106, 106, 112, 119, 119, 127, 152, 171, 176, 185, 205, 215, 218, 242, 243, 250], "ζ = 1/2": [61, 66, 73, 84, 92, 97, 100, 100, 101, 102, 103, 110, 116, 146, 151, 176, 187, 191, 197, 204, 233, 233, 237, 248], "ζ = 3/4*": [56, 61, 65, 68, 69, 71, 93, 104, 104, 111, 111, 118, 123, 129, 130, 169, 175, 199, 202, 219, 221, 237, 244, 249], "ζ = 1": [38, 40, 54, 54, 66, 79, 81, 84, 94, 102, 118, 118, 118, 125, 132, 165, 175, 200, 201, 215, 233, 239, 244, 249]}, "(0, ζ, 0)": {"ζ = 0": [0, 0, 0, 56, 79, 83, 85, 85, 89, 105, 113, 118, 124, 133, 156, 167, 176, 179, 201, 213, 233, 241, 244, 253], "ζ = 1/4*": [12, 12, 24, 56, 76, 78, 84, 88, 91, 104, 113, 119, 124, 133, 149, 166, 176, 184, 201, 214, 233, 241, 244, 253], "ζ = 1/2": [24, 24, 46, 55, 68, 73, 82, 86, 97, 103, 115, 119, 125, 133, 136, 166, 175, 192, 201, 215, 233, 240, 244, 251], "ζ = 3/4*": [34, 34, 55, 60, 67, 68, 80, 85, 100, 101, 117, 118, 123, 125, 132, 165, 175, 198, 201, 215, 233, 240, 244, 250], "ζ = 1": [38, 40, 54, 54, 66, 79, 81, 84, 94, 102, 118, 118, 118, 125, 132, 165, 175, 200, 201, 215, 233, 239, 244, 249]}, "(0, 0, ζ)": {"ζ = 0": [0, 0, 0, 56, 79, 83, 85, 85, 89, 105, 113, 118, 124, 133, 156, 167, 176, 179, 201, 213, 233, 241, 244, 253], "ζ = 1/8*": [20, 28, 43, 61, 78, 79, 85, 87, 94, 108, 110, 117, 122, 131, 155, 166, 175, 183, 201, 214, 233, 236, 245, 253], "ζ = 1/4*": [35, 53, 71, 78, 81, 82, 84, 87, 105, 105, 109, 118, 119, 126, 152, 171, 172, 190, 204, 214, 226, 233, 245, 251], "ζ = 3/8*": [48, 70, 72, 85, 86, 90, 90, 96, 98, 104, 105, 118, 128, 135, 150, 166, 183, 197, 211, 211, 213, 229, 244, 246], "ζ = 1/2": [60, 60, 86, 86, 88, 88, 94, 94, 99, 99, 110, 110, 141, 141, 156, 156, 198, 198, 205, 205, 220, 220, 243, 243]}}, "density_of_states": {"bin_width_cm-1": 20, "percent_of_modes": [0, 1, 3, 12, 17, 18, 6, 6, 7, 5, 12, 5, 8]}, "mean_frequency_cm-1": 140, "mean_frequency_by_element_cm-1": {"La": 101, "Rh": 151, "Ge": 154}, "debye_temperature_of_the_mean_frequency_K": 268, "widest_gap_cm-1": 0, "zero_point_energy_meV_per_atom": 26.0, "vibrational_free_energy_meV_per_atom": {"50 K": 25, "100 K": 20, "200 K": -2, "298 K": -36, "600 K": -184, "1000 K": -440}, "vibrational_entropy_J_per_K_mol_atoms": {"50 K": 4.7, "100 K": 14.2, "200 K": 28.4, "298 K": 37.8, "600 K": 54.8, "1000 K": 67.5}, "isochoric_heat_capacity_J_per_K_mol_atoms": {"50 K": 9.4, "100 K": 17.8, "200 K": 22.7, "298 K": 23.9, "600 K": 24.7, "1000 K": 24.8}, "isochoric_specific_heat_at_298_K_J_per_g_K": 0.247, "mean_on_site_force_constant_N_per_m": {"La": 90, "Rh": 165, "Ge": 116}, "rms_displacement_along_one_axis_at_298_K_Å": {"La": 0.083, "Rh": 0.083, "Ge": 0.092}, "rms_displacement_along_one_axis_at_0_K_Å": {"La": 0.036, "Rh": 0.037, "Ge": 0.043}, "rms_displacement_by_axis_at_298_K_Å": {"La": {"a": 0.083, "b": 0.08, "c": 0.085}, "Rh": {"a": 0.087, "b": 0.078, "c": 0.084}, "Ge": {"a": 0.105, "b": 0.081, "c": 0.087}}}, "structure": {"cell": {"a": 4.403, "b": 17.262, "c": 4.356}, "sites": [["La", "4c", 0, 0.1083, 0.25], ["Rh", "4c", 0, 0.3189, 0.25], ["Ge", "4c", 0, 0.4586, 0.25], ["Ge", "4c", 0, 0.7499, 0.25]], "relaxed_in": "r²SCAN", "starting_structure": "a calculated one from the Materials Project"}, "ground_state": {"method": "r²SCAN", "program": "dft", "energy_above_hull_meV_per_atom": 0, "magnetic_order": "none"}, "notes_on_the_results": {"notes": ["The zone's boundary is listed only where a wave doubles the cell. The softest mode there has 42% of its kinetic energy on Ge, 31% on Rh and 26% on La, and moves the atoms mostly along a.", "The spectrum has no gap wider than 6 cm⁻¹.", "The remaining notes are on the crystal's structure and ground state.", "Learned potentials relaxed some other structures of this formula and put them higher, and DFT didn't calculate them, so one may still be lower."]}, "run_times": {"this_property": ["r²SCAN single point (8 atoms, 512 k-points): 22 s on 4 vCPUs (AMD EPYC).", "r²SCAN single point, 73 runs: from 18 s (8 atoms, 512 k-points) to 5.1 min (64 atoms, 64 k-points) on 16 vCPUs, summing to 2.5 h.", "phonopy, phonon spectrum and thermal properties from given force constants (8 atoms): 2 s on 4 vCPUs (AMD EPYC).", "phonopy, phonon density of states from given force constants (8 atoms): 1 s on 4 vCPUs (AMD EPYC).", "phonopy, phonon dispersion from given force constants (8 atoms): 2 s on 4 vCPUs (AMD EPYC).", "Together these used 41 vCPU-hours."]}}